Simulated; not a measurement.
{"material": "amorphous ZrSiO₄", "defect": "Ti in place of Zr", "method": "These results are calculated by density functional theory, in the hybrid HSE06 unless a key names another functional. The film is modelled by 6 periodic cells, with no surface, which were chosen from 8 for a low energy, a wide gap and few dangling bonds. First the learned potential PET-MAD-S 1.6 quenched them from the melt at about 70 K/ps, with springs to keep hot anions from pairing. r²SCAN then aged each by keeping whichever of over 100 local disturbances lowered it, and r²SCAN+rVV10 relaxed it to zero stress. Plain r²SCAN then relaxed its atoms once more. Each site is a random Zr atom of a cell. The film only relaxes about the defect, and isn't melted or annealed with it, so an impurity that was there during growth may be bonded otherwise. Our plane-wave PAW DFT code relaxed each charge at fixed volume and spin, first in r²SCAN (500 eV) from distorted starts and from the neighbouring charges' structures, and then in HSE06 (450 eV) from the best of those, at Γ. Spin–orbit coupling and zero-point motion are left out. Charged cells have Kumagai and Oba's correction, and vertical levels that of Gake et al., both in our own code, with the film's dielectric constants from perturbation theory in r²SCAN, at Γ in one to three of its cells.", "known_error": "In our tests, mostly on vacancies, H and main-group guests in oxides and nitrides, a site's thermodynamic level in HSE06 moved by 0.05 eV in VASP at the same structures (root mean square), by 0.2 in a cell four times as large, and by 0.2 with 60% more starts, which moved a mean of six sites by 0.1. Most hardly moved, and a few by 1 eV or more. Those starts moved HSE06's vertical levels by 0.4 eV, and formation energies in both HSE06 and r²SCAN by 0.2, apart from two sites in Si₃N₄. Where we compared them, HSE06's gaps of such cells lay from about 1.5 eV under measured ones (SiO₂ and AlN) to about 1 over (Nb₂O₅), so whether a level near an edge is in a real film's gap isn't settled.", "check_against_measurements": "In HSE06, eleven vertical levels in amorphous oxides were 0.9 eV from measured absorption, photoemission and detrapping energies (root mean square), which misses our bar of 0.6, though an absorption also has the attraction that these leave out. The error in a change was 1.2 eV, against 2.1 for predicting none. HSE06's thermodynamic levels in two silicate glasses failed against redox potentials in melts: under 80% of pairs were in order, and changes were worse than predicting none. A melt compensates each charge and these cells don't, and the errors follow the defect's charge, by about 1 eV for each unit.", "definitions": "A level is the Fermi level at which two relaxed charges are equal in energy, whatever barrier lies between them. A vertical level keeps the atoms of its first charge, and has no attraction between electron and hole. Each method's edges are its own highest filled and lowest empty levels of the same cell with nothing added. They can be tail states, and they and the film's own traps can lie on the miscoordinated atoms that a fast quench leaves. U is the level at which a charge gains an electron less that at which it loses one. It is given only at sites where every carrier is on or beside the defect, and the spin on the Ti changes in both steps with no bond between anions made or broken, so its mean needn't be the difference of the mean levels. A carrier counts as spread if under about half of it lies in a sphere of 15 atoms' volume. So small a cell can't hold a shallow, hydrogen-like state. A state with no unpaired electron is spin-restricted. Each method has its own state of each charge, which is the lowest that it found, except that one with a spread carrier has to be 0.7 eV lower to count, and one with a carrier trapped elsewhere 0.5 eV. Charges that weren't tried can be lower, as the film itself can trap further carriers. A bond is any contact within 0.45 Å of the covalent radii's sum that no third atom bridges at over 80°. Formation energies have the Fermi level at the method's own valence edge, and exchange atoms with ω-Ti and ω-Zr. They leave out what the glass itself gained, where undoing the defect shows a gain. If the Ti held all the change, its formal valence would be the charge plus 4. An atom's spin or share is that in its Voronoi cell.", "charges_tried": ["+1", "0", "−1", "−2"], "site": "4 of 6", "place_angstrom": [1.15, 4.36, 3.39], "bonds_of_the_Zr_that_was_there_in_r2scan": "O at 1.98, O at 1.99, O at 2.07, O at 2.13, O at 2.22, O at 2.60 Å", "the_host_cells_atoms_by_number_of_bonds_in_r2scan": {"O": {"2": 33, "3": 35, "4": 4}, "Si": {"4": 17, "5": 1}, "Zr": {"6": 12, "7": 6}}, "structure_before_relaxing_made_from_the_r2scan_host": {"lattice_angstrom": [[10.846, 0.21, 0.172], [0.213, 11.21, -0.001], [0.174, 0.002, 11.579]], "positions_angstrom": {"O1": [8.57, 2.97, 5.72], "O2": [5.64, 5.41, 5.76], "O3": [2.3, 5.78, 4.35], "O4": [2.47, 7.05, 11.01], "O5": [10.62, 5.9, 10.34], "O6": [0.46, 8.0, 5.78], "O7": [3.17, 10.49, 6.96], "O8": [10.67, 8.79, 9.89], "O9": [7.76, 0.84, 7.7], "O10": [6.37, 3.26, 7.26], "O11": [8.54, 9.72, 11.1], "O12": [6.51, 10.5, 3.13], "O13": [4.88, 1.15, 6.89], "O14": [5.99, 8.44, 1.15], "O15": [8.59, 6.03, 6.88], "O16": [7.96, 0.76, 4.34], "O17": [9.35, 3.87, 8.25], "O18": [7.89, 5.31, 4.38], "O19": [8.63, 9.18, 2.43], "O20": [5.11, 4.96, 3.17], "O21": [10.16, 7.31, 1.25], "O22": [7.58, 3.14, 3.2], "O23": [6.12, 10.3, 8.49], "O24": [3.49, 7.21, 6.15], "O25": [8.72, 9.7, 8.37], "O26": [3.63, 1.15, 0.22], "O27": [5.93, 10.76, 11.04], "O28": [5.2, 2.65, 4.39], "O29": [7.35, 4.81, 9.73], "O30": [5.32, 3.8, 11.09], "O31": [1.43, 4.14, 6.66], "O32": [4.11, 11.25, 4.72], "O33": [5.93, 7.72, 7.25], "O34": [2.47, 8.64, 8.59], "O35": [10.5, 1.64, 6.96], "O36": [5.76, 6.27, 11.53], "O37": [3.07, 11.15, 2.49], "O38": [9.95, 3.52, 11.6], "O39": [9.89, 1.64, 9.59], "O40": [2.86, 3.35, 3.25], "O41": [3.73, 10.82, 9.44], "O42": [1.37, 2.34, 8.55], "O43": [0.93, -0.23, 8.57], "O44": [7.2, 9.99, 6.17], "O45": [10.65, 5.83, 5.38], "O46": [9.45, 0.94, 0.59], "O47": [3.59, 8.78, 3.79], "O48": [9.92, 4.56, 2.79], "O49": [2.41, 6.13, 8.23], "O50": [8.32, 7.53, 9.67], "O51": [2.47, 1.77, 6.2], "O52": [6.78, 0.91, 1.2], "O53": [3.73, 3.32, 7.87], "O54": [5.7, 1.97, 9.26], "O55": [10.0, 10.4, 5.1], "O56": [10.48, 0.89, 3.0], "O57": [1.19, 0.58, 0.6], "O58": [5.08, 2.56, 1.94], "O59": [4.05, 6.93, 2.04], "O60": [4.88, 8.51, 9.91], "O61": [4.96, 5.71, 9.15], "O62": [3.18, 9.71, 0.42], "O63": [10.66, 6.79, 7.75], "O64": [10.86, 9.95, 1.33], "O65": [8.8, 7.97, 5.36], "O66": [7.84, 5.43, 1.69], "O67": [6.12, 7.45, 3.95], "O68": [1.23, 4.86, 1.47], "O69": [7.8, 2.2, 10.7], "O70": [1.63, 10.22, 4.55], "O71": [11.0, 8.53, 3.45], "O72": [11.0, 3.1, 4.73], "Si73": [10.66, 0.35, 1.49], "Si74": [2.9, 11.24, 0.87], "Si75": [9.88, 7.08, 6.23], "Si76": [3.12, 10.29, 3.84], "Si77": [0.23, 1.2, 8.3], "Si78": [0.4, 9.18, 4.62], "Si79": [2.58, 10.24, 8.44], "Si80": [9.07, 8.97, 9.78], "Si81": [10.16, 8.69, 2.05], "Si82": [5.18, 10.12, 9.76], "Si83": [7.49, 10.5, 7.68], "Si84": [3.55, 0.56, 6.19], "Si85": [9.39, 2.11, 11.12], "Si86": [8.33, 4.58, 2.99], "Si87": [2.26, 2.92, 7.33], "Si88": [5.08, 2.43, 7.86], "Si89": [4.44, 3.47, 3.1], "Si90": [5.85, 5.13, 10.37], "Zr91": [9.0, 5.82, 9.06], "Zr92": [6.68, 3.81, 5.23], "Zr93": [5.59, 1.87, 11.45], "Zr94": [1.73, 6.25, 6.35], "Zr95": [6.93, 6.95, 5.8], "Zr96": [4.05, 6.89, 4.14], "Zr97": [7.11, 10.05, 0.98], "Zr98": [10.35, 5.33, 0.81], "Zr99": [8.01, 9.9, 4.4], "Zr100": [7.82, 2.53, 8.68], "Zr101": [4.26, 7.27, 8.21], "Zr102": [1.16, 7.15, 9.56], "Zr103": [3.88, 7.88, 0.24], "Zr104": [9.87, 1.35, 4.86], "Zr105": [10.11, 4.05, 6.37], "Zr106": [6.4, 1.32, 3.09], "Zr107": [6.13, 6.57, 1.91], "Ti108": [1.15, 4.36, 3.39]}}, "gap_in_hse06_ev": 5.34, "gap_in_r2scan_ev": 4.04, "levels": [{"charges": "+1/0", "above_valence_edge_in_hse06_ev": 0.75, "below_conduction_edge_in_hse06_ev": 4.59, "above_valence_edge_in_r2scan_ev": 0.05, "notes_on_hse06": ["Here a carrier lies mainly on the film's atoms beyond the defect's first neighbours at charge +1, in a trap that the film has anyway or that the defect made."]}, {"charges": "0/−1", "above_valence_edge_in_hse06_ev": 4.1, "below_conduction_edge_in_hse06_ev": 1.24, "above_valence_edge_in_r2scan_ev": 3.57}, {"charges": "−1/−2", "above_valence_edge_in_hse06_ev": 5.04, "below_conduction_edge_in_hse06_ev": 0.3, "above_valence_edge_in_r2scan_ev": 4.08, "notes_on_hse06": ["Here a carrier lies mainly on the film's atoms beyond the defect's first neighbours at charge −2, in a trap that the film has anyway or that the defect made."]}], "vertical_levels": [{"from_charge": "0", "to_charge": "−1", "above_valence_edge_in_hse06_ev": 5.34, "below_conduction_edge_in_hse06_ev": 0.0, "notes_on_hse06": ["Here it lies within the conduction band."]}, {"from_charge": "−1", "to_charge": "0", "above_valence_edge_in_hse06_ev": 2.76, "below_conduction_edge_in_hse06_ev": 2.58}], "states_in_hse06": [{"charge": "+1", "unpaired_electrons": 1, "carriers": "some trapped elsewhere in the film", "lowest_of_the_charges_tried_at_fermi_levels": "below 0.75 eV", "formation_energy_in_r2scan_ev": 1.39, "correction_included_in_hse06_ev": 0.08, "bonds_of_the_added_Ti": "O at 1.80, O at 1.83, O at 1.87, O at 2.00, O at 2.28 Å", "atoms_with_most_spin": [{"atom": "O30", "spin": 0.74, "from_the_added_atom_angstrom": 5.5, "bonds": "Si at 1.69, Zr at 2.19 Å"}, {"atom": "O54", "spin": 0.18, "from_the_added_atom_angstrom": 7.2, "bonds": "Si at 1.63, Zr at 2.17, Zr at 2.34 Å"}], "other_minima": [{"uncorrected_energy_over_this_in_hse06_ev": 0.67, "unpaired_electrons": 1, "carriers": "on or beside the defect"}, {"uncorrected_energy_over_this_in_hse06_ev": 0.85, "unpaired_electrons": 1, "carriers": "on or beside the defect"}], "unpaired_electrons_tried_in_either_method": [1], "starts": {"HSE06": 3, "r²SCAN": 9}, "largest_force_ev_per_angstrom": 0.025, "relaxed_positions_of_atoms_that_moved_over_0.15_angstrom": {"O1": [8.7, 2.89, 5.61], "O2": [5.77, 5.25, 5.85], "O3": [2.06, 5.58, 4.21], "O9": [7.81, 0.86, 7.93], "O14": [5.96, 8.31, 1.06], "O15": [8.36, 6.46, 7.11], "O16": [8.1, 0.78, 4.19], "O17": [9.3, 4.0, 8.1], "O24": [3.33, 7.06, 5.98], "O28": [5.32, 2.59, 4.26], "O30": [5.16, 3.72, 10.75], "O33": [5.66, 7.86, 6.96], "O36": [5.62, 6.03, 11.52], "O39": [9.95, 1.84, 9.59], "O40": [2.91, 3.21, 3.19], "O44": [7.28, 10.2, 6.2], "O45": [10.44, 5.84, 5.65], "O47": [3.45, 8.73, 3.73], "O48": [10.01, 4.68, 2.79], "O50": [8.3, 7.51, 9.88], "O58": [5.21, 2.64, 1.79], "O59": [3.93, 6.88, 1.93], "O61": [4.97, 5.81, 8.99], "O63": [10.58, 6.91, 7.86], "O67": [5.9, 7.28, 3.87], "O68": [1.39, 4.65, 1.53], "O72": [11.14, 3.11, 4.59], "Si75": [9.72, 7.19, 6.36], "Si90": [5.82, 5.16, 10.17], "Zr93": [5.62, 1.7, 11.44], "Zr94": [1.57, 6.2, 6.31], "Zr96": [3.83, 6.83, 3.97], "Zr98": [10.54, 5.34, 0.84], "Zr101": [4.13, 7.32, 8.06], "Zr104": [9.99, 1.33, 4.75], "Zr105": [10.25, 3.91, 6.3], "Zr106": [6.57, 1.37, 2.99], "Ti108": [1.33, 4.15, 3.25]}}, {"charge": "0", "unpaired_electrons": 0, "lowest_of_the_charges_tried_at_fermi_levels": "above 0.75 eV and below 4.10 eV", "formation_energy_in_r2scan_ev": 1.44, "bonds_of_the_added_Ti": "O at 1.80, O at 1.82, O at 1.87, O at 1.99, O at 2.29 Å", "unpaired_electrons_tried_in_either_method": [0], "starts": {"HSE06": 1, "r²SCAN": 8}, "largest_force_ev_per_angstrom": 0.035, "relaxed_positions_of_atoms_that_moved_over_0.15_angstrom": {"O1": [8.71, 2.91, 5.62], "O2": [5.78, 5.27, 5.91], "O3": [2.03, 5.62, 4.23], "O9": [7.9, 0.83, 7.87], "O10": [6.47, 3.13, 7.23], "O15": [8.36, 6.47, 7.15], "O16": [8.09, 0.8, 4.21], "O17": [9.28, 4.0, 8.13], "O20": [4.95, 4.97, 3.18], "O24": [3.34, 7.04, 6.02], "O33": [5.67, 7.84, 7.05], "O35": [10.62, 1.75, 6.98], "O39": [9.97, 1.82, 9.6], "O44": [7.28, 10.16, 6.2], "O45": [10.44, 5.83, 5.69], "O47": [3.41, 8.74, 3.75], "O48": [9.98, 4.69, 2.81], "O50": [8.32, 7.54, 9.91], "O59": [3.92, 6.92, 1.94], "O63": [10.59, 6.93, 7.88], "O66": [7.78, 5.55, 1.81], "O67": [5.88, 7.32, 3.93], "O68": [1.36, 4.66, 1.56], "O72": [11.13, 3.12, 4.61], "Si75": [9.72, 7.19, 6.39], "Zr94": [1.58, 6.21, 6.34], "Zr96": [3.82, 6.84, 3.99], "Zr98": [10.52, 5.34, 0.87], "Zr104": [9.97, 1.34, 4.76], "Zr105": [10.26, 3.91, 6.35], "Zr106": [6.53, 1.4, 3.0], "Ti108": [1.3, 4.18, 3.3]}}, {"charge": "−1", "unpaired_electrons": 1, "carriers": "on or beside the defect", "lowest_of_the_charges_tried_at_fermi_levels": "above 4.10 eV and below 5.04 eV", "formation_energy_in_r2scan_ev": 5.0, "correction_included_in_hse06_ev": 0.23, "bonds_of_the_added_Ti": "O at 1.87, O at 1.93, O at 2.07, O at 2.11, O at 2.23 Å", "atoms_with_most_spin": [{"atom": "Ti108", "spin": 0.9}], "unpaired_electrons_tried_in_either_method": [1], "starts": {"HSE06": 1, "r²SCAN": 7}, "largest_force_ev_per_angstrom": 0.03, "relaxed_positions_of_atoms_that_moved_over_0.15_angstrom": {"O2": [5.76, 5.29, 5.88], "O3": [2.15, 5.68, 4.3], "O9": [7.86, 0.83, 7.84], "O15": [8.38, 6.4, 7.11], "O17": [9.3, 3.97, 8.14], "O24": [3.4, 7.11, 6.06], "O33": [5.73, 7.83, 7.09], "O44": [7.26, 10.13, 6.19], "O45": [10.46, 5.84, 5.65], "O47": [3.42, 8.72, 3.75], "O50": [8.32, 7.53, 9.88], "O63": [10.58, 6.93, 7.86], "O66": [7.76, 5.52, 1.79], "O67": [5.95, 7.36, 3.92], "O68": [1.33, 4.69, 1.42], "Si75": [9.74, 7.17, 6.38], "Zr96": [3.83, 6.8, 4.02], "Zr98": [10.5, 5.35, 0.83], "Zr105": [10.24, 3.93, 6.32], "Zr106": [6.53, 1.4, 3.0], "Ti108": [1.23, 4.13, 3.2]}}, {"charge": "−2", "unpaired_electrons": 2, "carriers": "some trapped elsewhere in the film", "lowest_of_the_charges_tried_at_fermi_levels": "above 5.04 eV", "formation_energy_in_r2scan_ev": 9.08, "correction_included_in_hse06_ev": 0.68, "bonds_of_the_added_Ti": "O at 1.91, O at 1.93, O at 2.08, O at 2.17, O at 2.21 Å", "atoms_with_most_spin": [{"atom": "Ti108", "spin": 0.9}, {"atom": "Zr95", "spin": 0.42, "from_the_added_atom_angstrom": 6.1, "bonds": "O at 1.94, O at 2.12, O at 2.15, O at 2.16, O at 2.24, O at 2.36 Å"}, {"atom": "Zr99", "spin": 0.24, "from_the_added_atom_angstrom": 6.8, "bonds": "O at 1.94, O at 2.11, O at 2.14, O at 2.17, O at 2.20, O at 2.21 Å"}], "other_minima": [{"uncorrected_energy_over_this_in_hse06_ev": 0.12, "unpaired_electrons": 2}, {"uncorrected_energy_over_this_in_hse06_ev": 0.71, "unpaired_electrons": 0}, {"uncorrected_energy_over_this_in_hse06_ev": 0.84, "unpaired_electrons": 0}], "unpaired_electrons_tried_in_either_method": [0, 2], "starts": {"HSE06": 5, "r²SCAN": 16}, "largest_force_ev_per_angstrom": 0.011, "relaxed_positions_of_atoms_that_moved_over_0.15_angstrom": {"O2": [5.53, 5.43, 5.53], "O3": [2.33, 5.57, 4.4], "O7": [3.02, 10.6, 6.98], "O9": [7.73, 0.94, 7.87], "O11": [8.57, 9.66, 11.25], "O18": [8.01, 5.27, 4.48], "O20": [5.06, 4.87, 3.02], "O25": [8.74, 9.82, 8.55], "O31": [1.28, 4.14, 6.72], "O35": [10.48, 1.45, 6.96], "O37": [3.3, 10.98, 2.48], "O43": [0.89, -0.27, 8.72], "O44": [7.34, 10.15, 6.28], "O45": [10.63, 5.97, 5.44], "O47": [3.7, 8.65, 3.89], "O57": [1.26, 0.55, 0.76], "O67": [6.1, 7.26, 3.76], "O68": [1.3, 4.72, 1.43], "Si76": [3.24, 10.15, 3.86], "Si83": [7.53, 10.59, 7.8], "Zr96": [4.07, 6.67, 4.15], "Zr100": [7.79, 2.67, 8.68], "Zr105": [10.0, 4.19, 6.26], "Ti108": [1.2, 4.22, 3.27]}}]}